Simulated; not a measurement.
{"formula": "BaY2O4", "space_group": "Pnma", "property": "point defect", "of": {"defect": "Cl on O's site", "site": ["O", "4c", 0.384, 0.25, 0.5183]}, "method": {"name": "r²SCAN supercell at one k-point, searched from several starting structures in PBEsol, relaxed in VASP, given its energies by single points in our DFT code, corrected for its size, and set against HSE06's band edges, with VASP's changes of energy in a larger supercell of 168 atoms", "program": "VASP 6.6.1 for the supercells' structures, with our DFT code for their energies, our DFT code for the band edges and the permittivity, and pydefect 0.10.1 for the correction", "known_error": "Twenty donors' levels were 0.15 eV from measured ones on average, but the seven deeper than 0.1 eV were 0.4 off and the worst 1.4; formation energies were 0.5 eV off for Schottky and Frenkel pairs, nearly all in halides, and a like calculation of neutral oxygen vacancies was 0.8 eV off; those tests had no larger supercell. All those tests but the oxygen vacancies' had VASP's energies for the supercells, and not our DFT code's. The cells weren't relaxed again in our DFT code, which would usually change the energies only slightly."}, "notes": ["Only the nearest neighbours are listed, so longer bonds may be left out. An element's sites are numbered in the order in which the structure lists them. HSE06 often makes so wide a gap too narrow, by a few tenths of an eV or, in the widest, by over 2 eV, so levels may lie further from one edge or both than is given, and one just inside the true gap may be missed. The edges' error also passes into the formation energies of charged states, and of those with a shallow or localised carrier.", "The remaining notes are on the crystal's structure and ground state.", "The gap in r²SCAN is typically 20 to 30% too narrow, by our tests."], "caution": "Some of these results are doubtful; see the notes after them.", "values": {"host_band_gap_eV": 4.84, "stable_charges": [1, 0], "further_charges_may_be_stable": true, "transition_levels": [{"charges": "+1/0", "above_valence_band_eV": 4.81, "below_conduction_band_eV": 0.03, "kind": "shallow donor"}], "formation_energy_with_fermi_level_at_valence_band_top_eV": {"+1": -1.88, "0": 2.93}, "formation_energy_with_fermi_level_in_mid_gap_eV": 0.54, "growth_for_these_energies": {"favours_the_defect": "most", "chemical_potentials_from_elements_at_0_K_eV": {"Cl": -4.52, "O": -5.74}, "in_equilibrium_with": ["elemental Ba", "solid Y₂O₃ from the Materials Project", "solid Ba₃Y₂O₅Cl₂ from OQMD"]}}, "structure": {"cell": {"a": 10.412, "b": 3.455, "c": 12.127}, "sites": [["Ba", "4c", 0.2468, 0.25, 0.1491], ["Y", "4c", 0.0735, 0.25, 0.3889], ["Y", "4c", 0.078, 0.25, 0.8911], ["O", "4c", 0.0709, 0.25, 0.5742], ["O", "4c", 0.2906, 0.25, 0.8405], ["O", "4c", 0.384, 0.25, 0.5183], ["O", "4c", 0.4813, 0.25, 0.283]], "relaxed_in": "r²SCAN", "starting_structure": "a calculated one from the Materials Project"}, "ground_state": {"method": "r²SCAN", "program": "our DFT code", "energy_above_hull_meV_per_atom": 0, "magnetic_order": "none"}, "notes_on_the_results": {"notes": ["Charges from +1 to −1 were calculated, in a supercell of 84 atoms whose images lie 10.4 Å apart. There, at one mean-value k-point, away from Γ, VASP relaxed 37 defect structures with PBEsol, and then, with r²SCAN, the best at each charge that the defect held. A relaxation stops, often at its first step in the second functional, once it is predicted to gain under 4 meV more in the first or 8 meV in the second, and that gain is counted. One that runs out of steps may have up to 50 meV left. The size correction (after Kumagai and Oba) uses a static permittivity of 17.5 to 18.7 by axis. Each of three sites of O had its own search through the charges. The numbers here are for the site O3, on which the defect costs least in r²SCAN, to within 0.05 eV, at a charge of +1. Of the four sites that O has, only three were calculated.", "Aligned by the mean electrostatic potential, HSE06's valence-band top lies 0.76 eV below r²SCAN's, and its conduction-band bottom 0.27 eV above r²SCAN's, whose gap is 3.81 eV with the supercell's settings. Unless it is said below, a deep level stays put while those edges move, so its depth changes by that edge's shift.", "The formation energies and levels are from single points in our DFT code with r²SCAN, at the same k-point, on the structures that VASP relaxed: the perfect cell's and the defect's at a charge of +1. The elements' energies are our DFT code's too, as the chemical potentials are. The structures, the spins, the orbitals that decide which states count, the band masses and the changes in the larger supercell are VASP's. So are r²SCAN's own gap and band edges above. Any other structure's energy is VASP's, plus the two codes' difference at the nearest of those charges.", "With r²SCAN, VASP also relaxed the states that are stable or nearly so in a larger supercell, of 168 atoms whose images lie 14.7 Å apart, and corrected them likewise. That changed their energies by −0.08 eV at +1. The results include those changes, while the structures and any other state's energy are the first cell's. Counting from the valence-band top, the first cell alone gave (+1/0) shallow, about 0.027 eV from the conduction-band bottom by a hydrogen-like model.", "The level (+1/0) is shallow: no deeper state of its electron was found by a search that began in PBEsol, and a hydrogen-like model with a calculated band mass of 0.63 free-electron masses binds it by roughly 0.027 eV.", "At a charge of +1, it has 3 Y at 2.65 to 2.75 Å, 2 Ba at 2.85 Å and 6 O at 3.04 to 3.20 Å, where O had 3 Y at 2.30 to 2.35 Å, 2 Ba at 2.71 Å and 5 O at 3.00 to 3.31 Å, and lies 0.3 Å off the site.", "At a charge of −1 the extra electrons spread widely from each of the search's usual starting structures that settled in PBEsol, whose conduction band lies too low. So four distorted starting structures were relaxed again at a k-point where that band lies 0.87 eV higher. None gave a settled structure with those electrons localised in the gap. A DX centre isn't ruled out.", "The levels on the other sites are only for information, and are from r²SCAN's energies in the first supercell, counted from HSE06's valence-band top. On O2 it costs 0.04 eV more in mid-gap, and has (+1/0) shallow, about 0.027 eV from the conduction-band bottom by a hydrogen-like model. On O1 it costs 0.31 eV more in mid-gap, and has (+1/0) shallow, about 0.027 eV from the conduction-band bottom by a hydrogen-like model.", "Cl₂ and O₂ are taken as no richer than at 1000 K and 1 bar, and all else is at 0 K. With the Fermi level less than 1.88 eV above the valence-band top its energy is below zero, so it would form until it had pushed the Fermi level back. The supercell's shape and volume were held, and the strain around this Cl reaches its images, so the formation energies may be too high or too low.", "The remaining notes are on the crystal's structure and ground state.", "Learned potentials relaxed some other structures of this formula and put them higher, and DFT didn't calculate them, so one may still be lower."]}, "run_times": {"this_property": ["Our DFT code, r²SCAN single point (28 atoms, 24 k-points): 22 s on 4 vCPUs (Intel Xeon 6975P-C).", "Our DFT code, HSE06 single point with band energies (28 atoms, 12 k-points, bands at 4 k-points): 2.0 min on 16 vCPUs (AMD EPYC).", "Our DFT code, r²SCAN single point with band energies (28 atoms, 48 k-points, bands at 4 k-points): 22 s on 4 vCPUs (Intel Xeon 6975P-C).", "Our DFT code, r²SCAN DFPT Γ-point phonons, permittivity and Born charges with their ground state (28 atoms, 24 k-points, further k-points of its own for the field's response): 56 s on 16 vCPUs (AMD EPYC).", "pydefect, finite-size charge corrections, 37 runs: 2 to 4 s each on 4 vCPUs, summing to 90 s.", "Our DFT code, r²SCAN single point, 2 runs (84 atoms, 1 k-point): 32 s and 59 s (charged cell) on 4 vCPUs (Intel Xeon).", "Its runs, timed or not, include those on the perfect crystal, and any on an element, but not those behind its hull of competing phases."]}}